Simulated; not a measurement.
{"formula": "VMn2Pd6", "space_group": "Fmmm", "property": "magnetocrystalline anisotropy and orbital moments", "method": {"name": "r²SCAN with spin–orbit coupling, in the projected form, by second variation, summed by tetrahedra", "program": "dft", "known_error": "On 20 ferromagnetic metals in our tests, given their measured structures and orders, it had the measured easy direction for 16 and the anisotropy constant within a factor of two for 10, but another order can reverse its sign. r²SCAN has no unique form for spins that can tilt. On 60 random magnets with small cells, in the DFT code but with smearing, older PAW data and coarser k-meshes, the spin–orbit part in its multicollinear form, which we trust less, differed from the projected form's by a median of 21%, and had the other sign for 6. In the projected form, second variation came within 10% of self-consistent runs for 56 of the 58 of those that had both."}, "notes": ["In the calculated order, spins are opposed in all of the Mn–V pairs at 2.79 Å and in all of the Mn–Mn pairs at 2.79 Å. The real crystal's pattern can be another.", "The anisotropy is for 0 K, and includes the dipolar energy. We haven't tested the orbital moments against measurements.", "An element's sites are numbered as they come in the structure.", "The remaining notes are on the crystal's structure and ground state.", "r²SCAN can give a metal moments that are too large, or that the real one lacks, and can choose the wrong order."], "caution": "Some of these results are doubtful; see the notes after them.", "values": {"anisotropy_constant_MJ_per_m3": 0.027, "anisotropy_energy_meV_per_magnetic_atom": 0.0074, "easy_axis": "c", "hard_axis": "b", "direction_is_clear_of_the_k_point_error": false, "orbital_moments_μB": {"spins along c": {"V": 0.014, "Mn": 0.013, "Pd1": 0.013, "Pd2": 0.001}, "spins along a": {"V": 0.019, "Mn": 0.014, "Pd1": 0.008, "Pd2": 0.009}}}, "structure": {"cell": {"a": 3.951, "b": 11.331, "c": 11.819}, "sites": [["V", "4a", 0, 0, 0], ["Mn", "8i", 0, 0, 0.3334], ["Pd", "8h", 0, 0.3404, 0], ["Pd", "16m", 0, 0.1605, 0.1655]], "relaxed_in": "r²SCAN", "starting_structure": "a calculated one from the Alexandria database"}, "ground_state": {"method": "r²SCAN", "program": "dft", "energy_above_hull_meV_per_atom": 27, "magnetic_order": "antiferromagnetic"}, "notes_on_the_results": {"notes": ["Spin–orbit coupling is added to the collinear state by second variation. In r²SCAN the spin moments within atomic spheres are V ±1.85, Mn ±3.99, Pd1 ±0.08, Pd2 ±0.05 μB. The magnetic atoms are taken to be those of V and Mn.", "The easiest direction comes out as c. Spins along a cost 0.0074 meV per magnetic atom more, and along b, the hardest, 0.0715. The barrier between the first two is K = 0.027 MJ/m³, to within about 0.041 from the k-points and how they are summed. K is too near its error, so which direction is easier isn't settled.", "In meV per magnetic atom, the energy along a less that along c is made of −0.0096 from spin–orbit coupling in second variation with smearing, +0.0224 from removing the smearing and −0.0054 from the dipolar fields between the atoms (without a sample's shape). Half the change in each element's spin–orbit energy is V +0.0063, Mn +0.0298, Pd −0.0358. That splits what two elements cause together equally between them, and would add up to the first part if second order were exact. Here the shares add up to +0.0004, which is far from it, so they are at best a rough guide to which element causes the anisotropy.", "Orbital moments are means over a site's atoms, projected on orthogonalised (Löwdin) atomic orbitals, in second variation, and positive where parallel to the atom's spin.", "The elements' parts nearly cancel, so second variation may be far off a self-consistent result.", "The dipolar part is summed over the spin density of the run without spin–orbit coupling. It leaves out each atom's field on itself, taking an atom to be all the points that lie nearest to it. With touching spheres as the atoms, it would be −0.0052 meV per magnetic atom, in place of −0.0054.", "In its projected form, r²SCAN sees the spin density only along the direction that is being tested, so a tilt of the spins away from that direction has no exchange field.", "The finest k-mesh has 1,728 points. The directions' energies are summed on it by tetrahedra, which have no smearing but converge more slowly with the k-mesh. The density, the spin and orbital moments and the elements' shares have a Gaussian smearing of 0.1 eV. The PAW data and the cutoff, of 528 eV, are the defaults of the DFT code.", "The remaining notes are on the crystal's structure and ground state.", "The crystal's relaxation moved far from the starting structure."]}, "run_times": {"this_property": ["r²SCAN single point (18 atoms, 216 k-points, spin-polarised): 36 s on 8 vCPUs (Intel Xeon).", "NumPy and SciPy, dipolar sum over the spin density: 8 s on 8 vCPUs (Intel Xeon).", "r²SCAN single point with force-theorem magnetic anisotropy, continued from the converged state (18 atoms, 216 k-points, 1,728-point k-mesh for the non-self-consistent bands, spin-polarised): 8.8 min on 8 vCPUs (Intel Xeon).", "Together these used 76 vCPU-minutes."]}}